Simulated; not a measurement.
{"formula": "GaCr4Te8", "space_group": "F-43m", "property": "plasma frequency and Fermi velocity", "method": {"name": "r²SCAN+rVV10", "program": "The DFT code and BoltzTraP2 26.3.1", "known_error": "In our tests on 28 metals, its plasma frequencies missed the measured ones by 13% in the median and were mostly too high, most of all in the magnets Fe and FeSn, at 1.7 and 2.6 times the measured."}, "notes": ["BoltzTraP2 interpolated the bands from 35 irreducible k-points. The sums over the Fermi surface are at 300 K, without spin–orbit coupling. The plasma frequency is Drude's, unscreened. All electrons are taken to have one mean free path λ, which isn't calculated. Correlations that make electrons heavier are left out.", "These are the figures of the magnetic order that is given, and can change much with that order.", "The remaining notes are on the crystal's structure and ground state.", "r²SCAN+rVV10 can give a metal moments that are too large, or that the real one lacks, and can choose the wrong order."], "values": {"plasma_frequency_eV": 1.6, "rms_fermi_velocity_1e5_m_per_s": 2.62, "resistivity_times_mean_free_path_1e-16_ohm_m2": 53.5, "spin_polarisation_of_current_percent": 56}, "structure": {"cell": {"a": 11.22}, "sites": [["Ga", "4a", 0, 0, 0], ["Cr", "16e", 0.3817, 0.3817, 0.3817], ["Te", "16e", 0.1352, 0.1352, 0.1352], ["Te", "16e", 0.6212, 0.6212, 0.6212]], "relaxed_in": "r²SCAN+rVV10", "starting_structure": "a calculated one, made by putting other elements into a structure from the Materials Project or the Crystallography Open Database and relaxing it with the learned potential PET-OMat"}, "ground_state": {"method": "r²SCAN+rVV10", "program": "dft", "energy_above_hull_meV_per_atom": 8, "magnetic_order": "ferromagnetic"}, "notes_on_the_results": {"notes": ["The mean plasma frequency is 1.41 eV for the majority spin and 0.75 eV for the minority spin, which add in squares. In these sums the two spins have 0.32 and 0.06 states per eV and atom, with root-mean-square velocities of 2.52 and 3.07 × 10⁵ m/s. With one relaxation time, the current's spin polarisation is 56%, in favour of the majority spin."]}, "run_times": {"this_property": ["r²SCAN+rVV10 single point with band energies, 3 runs (13 atoms, 8×8×8 k-mesh, spin-polarised): from 24 s (bands at 16 k-points) to 1.7 min (bands at 320 k-points) on 16 vCPUs (AMD EPYC), summing to 2.6 min.", "BoltzTraP2, band interpolation and Boltzmann transport, 2 runs (13 atoms, 8 bands): 3 s (16 irreducible k-points) and 3 s (35 irreducible k-points) on 4 vCPUs (AMD EPYC).", "Together these used 42 vCPU-minutes."]}}